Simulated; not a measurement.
{"formula": "NiRu5Ga6", "space_group": "Immm", "property": "relaxed structure and formation energy", "method": {"name": "r²SCAN", "program": "dft", "known_error": "On alloys and other crystals with few anions or none in our tests, it missed measured formation enthalpies by 0.05 eV per atom and volumes by 1.5% on average. Its competing phases and elements may have used any of our builds. Put on one zero, their energies agreed within 0.13 meV per atom in nine of ten, but about one magnetic run in fifty ended in another state."}, "notes": ["A learned potential took the relaxation's first steps, and DFT finished it. No distortion of lower symmetry was looked for, except any that an order of spins or orbitals brings, so the crystal may be unstable against one.", "The hull is built from a list of measured and predicted phases of these elements, in the same method. Most of those were relaxed by a learned potential and then loosely by DFT, which in a few left the potential's cell as it was.", "In our tests the cohesive energies of 22 transition metals missed by 0.4 eV per atom on average, and a compound carries its elements' errors in proportion.", "The states at the Fermi level are averaged over about 0.1 eV.", "A label such as Ru1 counts that element's sites, in the structure's order.", "The formation energy is relative to ferromagnetic fcc Ni, hcp Ru and α-Ga.", "Our list of phases has no other structure of this formula, so none was compared."], "values": {"formation_energy_eV_per_atom": -0.363, "energy_above_hull_meV_per_atom": 5, "cohesive_energy_eV_per_atom": 4.79, "band_gap_eV": 0.0, "states_at_fermi_level_per_eV_per_atom": 0.49, "unenhanced_sommerfeld_coefficient_mJ_per_K2_per_mol_of_atoms": 1.15, "density_g_per_cm3": 10.24, "volume_Å3_per_atom": 13.27, "magnetic_order": "none", "dimensions_of_bonding": 3, "is_polar": false, "nearest_neighbours_Å": {"Ru–Ga": 2.51, "Ni–Ga": 2.6}, "neighbours": {"Ni": "8 Ga at 2.60 Å and 6 Ru (4 at 2.90 and 2 at 2.99 Å)", "Ru1": "8 Ga (4 at 2.56 and 4 at 2.59 Å), 2 Ni at 2.99 Å and 4 Ru at 3.00 Å", "Ru2": "8 Ga (2 at 2.56, 4 at 2.57 and 2 at 2.59 Å) and 6 Ru (4 at 3.00 and 2 at 3.04 Å)", "Ru3": "8 Ga (2 at 2.51, 4 at 2.59 and 2 at 2.67 Å), 2 Ni at 2.90 Å and 4 Ru (2 at 3.00 and 2 at 3.04 Å)", "Ga1": "6 Ru (2 at 2.51, 2 at 2.56 and 2 at 2.59 Å), 2 Ni at 2.60 Å and 6 Ga (1 at 2.92, 4 at 2.98 and 1 at 3.07 Å)", "Ga2": "7 Ru at 2.56 to 2.67 Å, 1 Ni at 2.60 Å and 6 Ga at 2.96 to 3.02 Å"}, "lowest_mixture_of_other_formulas": [{"formula": "NiRu2Ga3", "space_group": "Cmmm", "share_of_atoms": 0.5, "formation_energy_eV_per_atom": -0.408, "structure_is_by_analogy": true}, {"formula": "RuGa2", "space_group": "Fddd", "share_of_atoms": 0.375, "formation_energy_eV_per_atom": -0.439, "structure_is_from": "the Materials Project"}, {"formula": "Ru", "share_of_atoms": 0.125}], "energy_above_that_mixture_meV_per_atom": 5}, "structure": {"cell": {"a": 4.208, "b": 5.989, "c": 12.643}, "sites": [["Ni", "2a", 0, 0, 0], ["Ru", "2d", 0.5, 0, 0.5], ["Ru", "4i", 0, 0, 0.3308], ["Ru", "4j", 0.5, 0, 0.1574], ["Ga", "4h", 0, 0.2436, 0.5], ["Ga", "8l", 0, 0.2521, 0.1675]], "relaxed_in": "r²SCAN", "before_relaxation": {"source": "a calculated one from the Alexandria database", "space_group": "Immm", "cell": {"a": 4.254, "b": 6.06, "c": 12.791}, "sites": [["Ni", "2a", 0, 0, 0], ["Ru", "2d", 0.5, 0, 0.5], ["Ru", "4i", 0, 0, 0.3306], ["Ru", "4j", 0.5, 0, 0.1575], ["Ga", "4h", 0, 0.2441, 0.5], ["Ga", "8l", 0, 0.252, 0.1673]]}}, "notes_on_the_results": {"notes": ["The relaxed crystal is itself among the listed phases, one from Alexandria.", "No lower state came from starting with parallel or opposed spins."]}, "run_times": {"relaxation_and_ground_state": ["The learned potential PET-OMat, first guess at the structure, which DFT may not use (12 atoms): 16 s on 4 vCPUs (AMD EPYC).", "r²SCAN single point, 11 runs (12 atoms): from 13 s (192 k-points, light settings) to 35 s (540 k-points) on 4 vCPUs (AMD EPYC), summing to 4.6 min.", "r²SCAN relaxation (12 atoms, 243 k-points, 5 steps): 13 s on 16 vCPUs (AMD EPYC).", "r²SCAN single point with band energies (12 atoms, 320 k-points, bands at 233 k-points): 18 s on 16 vCPUs (AMD EPYC).", "Together these used 28 vCPU-minutes."]}}